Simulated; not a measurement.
{"step": "HfNBr* + H* → HfN* + HBr*", "face": "HfN(100)", "about": "Part of a network of reactions for the thermal atomic layer deposition of HfN on itself. The slab was cut from the crystal at rev-vdW-DF2's lattice (a = 4.529 Å), and is 6.9 Å thick, with its lowest 50% of atoms held and Hf and N outermost. In rev-vdW-DF2 it had the lowest surface energy of 6 endings with the film's own formula, of 6 low-index faces that aren't polar, each in its smallest cell. In rev-vdW-DF2's tests of this slab with Cl, CO and an adatom, a finer k-mesh than the energies' moved an energy of adsorption by up to 0.02 eV (1.1%), a wider cell (where the site was the same) by 0.01 eV (0.6%), and more held layers by 0.07 eV (3.0%), where the percentages are of those energies' mean size. Its low work function can bring the program's warning of density in the vacuum, but 7.5 Å more vacuum moved the energies of NH₃, NH₂ and Br by at most 0.001 eV (0.1% of their binding). Vibrations are taken on a rigid slab, so by the reduced mass the stretch of a bond to one of its N, other than H's, can be a quarter or more too low.", "method": "Plane-wave PAW DFT in our DFT code. rev-vdW-DF2 made the structures and vibrations, from starts that learned potentials proposed, and r²SCAN+rVV10, optB88-vdW and RPBE are single points on those structures. optB88-vdW is close kin to rev-vdW-DF2, so their agreement shows little, and RPBE has no dispersion, so it binds large fragments too weakly. A star marks what is adsorbed. Each fragment is alone in its cell on a clean face, where a film that grows is crowded and rough. Energies are electronic, with no zero-point energy unless they say so. The slab is Hf40N40, with its lowest 40 atoms held, in a cell of 1.03 nm² by 25 Å, with a dipole correction. Its k-mesh is 2×2 shifted for structures and 3×3 for energies, which are extrapolated from a Gaussian smearing of 0.2 eV. Each energy had a search for lower electronic states. rev-vdW-DF2's also tested for a magnet, and the other methods have spin only where it found one. Wavenumbers are with the slab held still, so by the reduced mass the stretch of a bond to one of its atoms is too low, by up to about half where that atom is much the lighter. Reactants and products are each at their lowest found, and apart, from runs that aren't among those timed here. Atoms count as bonded within 1.22 times the sum of their covalent radii plus 0.1 Å, and hollows of different stacking aren't told apart.", "search": "The learned potential PET-MAD began 18 scans and 40 guesses with the bonds half made, and refined the lowest. Another learned potential climbed from 32 copies of the lowest tops. DFT tried 1 of the lowest paths, and a lower one may exist. Moves between sites and conformers are taken to be faster than the step. One calculator jumped between all these structures, which is the likely cause of any warning on its trajectory's energy.", "known_errors": ["Against 15 barriers of small molecules on Ru, Rh, Ir and NiAl, derived from measurements (three are those of functionals that match molecular beams, one of them RPBE), the mean absolute error was 0.41 eV (46% of the mean size) in rev-vdW-DF2, 0.50 (55%) in r²SCAN+rVV10, 0.35 (39%) in optB88-vdW and 0.16 (18%) in RPBE. On average rev-vdW-DF2 put the 7 from the gas 0.56 eV (77%) too low, the 5 splittings on the surface 0.29 eV (31%) too low and the 3 recombinations 0.28 eV (22%) too high. In rev-vdW-DF2, 29 differences between them of over 0.2 eV (0.87 on average) were 58% off, and 86% had the right sign. So rev-vdW-DF2 missed our pass mark (0.2 eV and 25%, with differences under 50% off and 85% right in sign). RPBE met it. Trends between faces are barely tested. No measured case had a halogen, a precursor or a large ligand, or was on Mo or a silicide.", "In all 26 whole reactions that were checked against tabulated enthalpies (of metal halides, carbonyls and RuO₄), all four methods put the way from the gaseous precursor to the film too far uphill, by a mean 1.6 to 1.9 eV a molecule (47% to 57% of the mean size). Their spread doesn't show this error, and how it's shared among the steps is unknown.", "A random 162 steps were searched again on PET-MAD alone, about three times as hard and from another seed. In rev-vdW-DF2 its top was over 0.1 eV lower (about 14% of a typical barrier) in 24, and that much higher in 11. Only 10 of the lower ones were converged saddles that lead to the products, and those were at most 0.5 eV lower.", "As a test of the program alone, VASP made r²SCAN+rVV10 single points on the same structures for 1099 steps of smaller fragments without spin. Its barriers differed from our DFT code's by a mean 0.004 eV (0.6% of their mean size), and by at most 0.03."], "outcome": "On the lowest proposed path DFT couldn't converge this step's saddle, so the barrier is only an estimate, which may be too high or too low. The top is no stationary point: DFT relaxed it with its reacting coordinates held where PET-MAD's path was highest, and with springs on any other bond within the adsorbate that was about to part. Its distances from the slab were held too, as a first relaxation slid away from that point or was otherwise unsound. ", "in_rev-vdW-DF2": {"apart": {"HfNBr*": "Hf to 4 Hf and 1 N; Br to 1 Hf; N to 1 Hf", "H*": "H to 1 Hf", "HfN*": "Hf to 4 Hf and 1 N; N to 1 Hf"}, "at_the_top": {"bonds_to_the_slab_Å": {"Hf1–N(s)": [2.11], "Hf1–Hf(s)": [2.99, 3.17, 3.2, 3.27], "N3–Hf(s)": [1.99]}, "own_bonds_Å": {"Hf1–N3": 1.87, "Br2–H4": 1.43}, "bader_charge_e": -0.5, "bader_charges_e": {"Hf1": 0.98, "Br2": -0.14, "N3": -1.4, "H4": 0.07}, "work_function_eV": {"clean": 2.87, "with_it": 3.29}, "d_band_centre_of_the_bonded_atoms_when_clean_eV": 1.44, "largest_move_of_a_slab_atom_Å": 0.31, "wavenumbers_cm-1": "47i 28i 45 55 92 123 154 191 217 607 753 2484", "structure_Å": "Hf1 0.00 0.00 2.11; Br2 1.09 -2.89 3.98; N3 -0.86 -1.66 2.11; H4 2.02 -3.42 4.93; Hf(s) 2.10 -0.94 -0.07; Hf(s) -1.05 -2.01 0.16; Hf(s) 1.05 2.17 -0.10; Hf(s) -2.07 1.14 -0.05; N(s) 0.00 0.07 0.01"}}, "notes": ["HBr* has no energy, as it relaxed to Br* + H*."], "doubts": ["Some of these results are doubtful; see the notes after them."], "notes_on_the_results": {"doubts": ["No minimum was found for HBr on this face, so the barrier leaves out the products. With HBr as a gas they lie 3.30 eV above the reactants in rev-vdW-DF2, and 0.26 eV above this top, so freeing it takes at least that much more."]}, "run_times": ["a search for a fragment's poses with the learned potential PET-MAD (83 atoms): 297 s on 16 vCPUs (AMD EPYC).", "a search for a step's saddles with the learned potential PET-MAD (84 atoms): 1,333 s on 16 vCPUs (AMD EPYC).", "rev-vdW-DF2 search for a saddle and its ends in our DFT code, with the learned potential PET-MAD choosing the steps, 2 runs (84 atoms): 1,414 to 2,168 s each on 16 vCPUs (AMD EPYC, Intel Xeon).", "rev-vdW-DF2 relaxation of a slab in our DFT code (80 atoms): 41 s on 16 vCPUs (AMD EPYC).", "rev-vdW-DF2 single point on a slab in our DFT code, with a search for lower electronic states, 3 runs (80 to 84 atoms): 50 to 641 s each on 16 vCPUs (AMD EPYC, Intel Xeon).", "r²SCAN+rVV10 single point on a slab in our DFT code, with a search for lower electronic states, 2 runs (80 to 84 atoms): 185 to 213 s each on 16 vCPUs (AMD EPYC).", "optB88-vdW single point on a slab in our DFT code, with a search for lower electronic states, 2 runs (80 to 84 atoms): 68 to 102 s each on 16 vCPUs (AMD EPYC).", "RPBE single point on a slab in our DFT code, with a search for lower electronic states, 2 runs (80 to 84 atoms): 60 to 133 s each on 16 vCPUs (AMD EPYC, Intel Xeon).", "searches for saddles and their ends with a learned potential, and not DFT (84 atoms): 30 s on one shared H100.", "rev-vdW-DF2 relaxation of a held top in our DFT code, with the learned potential PET-MAD choosing the steps (84 atoms): 60 s on 16 vCPUs (AMD EPYC).", "rev-vdW-DF2 force constants of an adsorbate by finite differences in our DFT code (84 atoms): 429 s on 16 vCPUs (AMD EPYC)."]}